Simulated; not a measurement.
{"material": "amorphous B₀.₈Hf₀.₂O₁.₆ on GaN", "family": "amorphous insulators on GaN and silicon carbide", "design": {"channel": "GaN", "host": "B", "guest": "Hf", "share": 0.2, "nitrogen": 0}, "what": "one periodic stack of amorphous B₀.₈Hf₀.₂O₁.₆ and GaN(0001), with two interfaces", "formula": "Ga120Hf10B40H18N120O89", "method": "Quenched from the melt with the learned potential PET-MAD, and partly relaxed in r²SCAN with the channel's inner planes held. The barriers use this stack's line-up, HSE06 edges for the channel, and dielectric-dependent PBE0 edges for the vibrating glass. The channel is two mirrored halves, whose backs are capped with hydrogen and face each other across a gap.", "check_against_measurements": {"summary": "Barriers for holes were compared with 18 photoemission values from three groups, mostly of simple oxides on GaN. A change of insulator within one group's values was 0.63 eV off, against 1.03 eV for predicting no change, but among the metal oxides alone it was hardly better than predicting no change. Barriers for electrons failed the same check (1.6 eV off, no better than no change), and oxynitrides, the interface's own dipole and the other properties are unchecked.", "properties": {"barrier for holes": {"bar": "missed, with an error in a change of 0.63 eV, where 0.5 was allowed and predicting no change gives 1.03", "least_change_taken_as_resolved": "0.65 eV"}}, "failed": {"barrier for electrons": "an error in a change of 1.63 eV, against a bar of 0.50 and 1.60 for predicting no change"}}, "known_limit": "Against 12 measured cases on GaN and SiC, ten of this method's conduction edges were within about 0.8 eV, as often high as low. MgO's was about 3 eV too low, and that of an oxide of Al and Ti 1.5 eV too high. So a change in the barrier for electrons between insulators was no better than predicting none.", "caveats": ["By our own rule, a cell is partly crystallised if its cations' strongest Bragg peak is over half a perfect crystal's. Glassy ones have 0.15 to 0.4 of it, and some lie between.", "The hybrid's gaps of these glasses can miss those of real films by about 2 eV either way. Silica's is 9.9 eV against a measured 8.9 (Afanas'ev and Stesmans, 2000), and MgO's barriers on GaN are 2.3 eV for holes and 0.1 for electrons, against a measured 1.2 and 2.8 (Supardan and colleagues, 2019)."], "quench_ps": 14.1, "partly_crystallised": false, "strongest_bragg_peak_of_the_cations": 0.15, "barriers_ev": {"electrons": 4.489, "holes": 1.394}, "r2scan_gap_at_one_k_point_ev": 1.768, "largest_force_left_ev_angstrom": 0.112, "structure_from_learned_potential": {"lattice_angstrom": [[9.567, 5.524, 0.0], [-9.567, 5.524, 0.0], [0.0, 0.0, 48.55]], "sites_fractional": [["Ga", 0.9996, 0.4944, 0.5792], ["Ga", 0.1624, 0.8242, 0.5761], ["Ga", 0.9917, 0.9862, 0.579], ["Ga", 0.1664, 0.3268, 0.5795], ["Ga", 0.3346, 0.6585, 0.5771], ["Ga", 0.3324, 0.1599, 0.577], ["Ga", 0.4985, 0.4972, 0.5795], ["Ga", 0.6676, 0.8314, 0.5791], ["Ga", 0.5009, 0.9946, 0.5749], ["Ga", 0.6688, 0.3281, 0.5764], ["Ga", 0.8242, 0.6533, 0.5776], ["Ga", 0.8375, 0.163, 0.5735], ["N", 0.1673, 0.6588, 0.5649], ["N", 0.3327, 0.9931, 0.5642], ["N", 0.1612, 0.1563, 0.5663], ["N", 0.3316, 0.4885, 0.5647], ["N", 0.5014, 0.8283, 0.5641], ["N", 0.5017, 0.3308, 0.5657], ["N", 0.6617, 0.6635, 0.5652], ["N", 0.8312, 0.9933, 0.564], ["N", 0.6677, 0.1635, 0.5627], ["N", 0.8341, 0.493, 0.5641], ["N", 0.9923, 0.8216, 0.5646], ["N", 0.0042, 0.3301, 0.5642], ["Ga", 0.1667, 0.665, 0.5246], ["Ga", 0.3332, 0.9991, 0.5239], ["Ga", 0.1652, 0.1655, 0.5252], ["Ga", 0.3332, 0.4979, 0.5247], ["Ga", 0.5007, 0.8322, 0.5241], ["Ga", 0.5005, 0.3339, 0.5248], ["Ga", 0.6656, 0.6664, 0.5248], ["Ga", 0.8328, 0.998, 0.524], ["Ga", 0.6667, 0.1668, 0.5231], ["Ga", 0.8342, 0.4994, 0.5242], ["Ga", 0.9984, 0.8318, 0.5245], ["Ga", 0.0018, 0.3342, 0.5242], ["N", 0.0, 0.5, 0.5112], ["N", 0.1667, 0.8333, 0.5112], ["N", 0.0, 0.0, 0.5112], ["N", 0.1667, 0.3333, 0.5112], ["N", 0.3333, 0.6667, 0.5112], ["N", 0.3333, 0.1667, 0.5112], ["N", 0.5, 0.5, 0.5112], ["N", 0.6667, 0.8333, 0.5112], ["N", 0.5, 0.0, 0.5112], ["N", 0.6667, 0.3333, 0.5112], ["N", 0.8333, 0.6667, 0.5112], ["N", 0.8333, 0.1667, 0.5112], ["Ga", 0.0, 0.5, 0.4709], ["Ga", 0.1667, 0.8333, 0.4709], ["Ga", 0.0, 0.0, 0.4709], ["Ga", 0.1667, 0.3333, 0.4709], ["Ga", 0.3333, 0.6667, 0.4709], ["Ga", 0.3333, 0.1667, 0.4709], ["Ga", 0.5, 0.5, 0.4709], ["Ga", 0.6667, 0.8333, 0.4709], ["Ga", 0.5, 0.0, 0.4709], ["Ga", 0.6667, 0.3333, 0.4709], ["Ga", 0.8333, 0.6667, 0.4709], ["Ga", 0.8333, 0.1667, 0.4709], ["N", 0.1667, 0.6667, 0.4577], ["N", 0.3333, 1.0, 0.4577], ["N", 0.1667, 0.1667, 0.4577], ["N", 0.3333, 0.5, 0.4577], ["N", 0.5, 0.8333, 0.4577], ["N", 0.5, 0.3333, 0.4577], ["N", 0.6667, 0.6667, 0.4577], ["N", 0.8333, 1.0, 0.4577], ["N", 0.6667, 0.1667, 0.4577], ["N", 0.8333, 0.5, 0.4577], ["N", 0.0, 0.8333, 0.4577], ["N", 1.0, 0.3333, 0.4577], ["Ga", 0.1667, 0.6667, 0.4174], ["Ga", 0.3333, 1.0, 0.4174], ["Ga", 0.1667, 0.1667, 0.4174], ["Ga", 0.3333, 0.5, 0.4174], ["Ga", 0.5, 0.8333, 0.4174], ["Ga", 0.5, 0.3333, 0.4174], ["Ga", 0.6667, 0.6667, 0.4174], ["Ga", 0.8333, 1.0, 0.4174], ["Ga", 0.6667, 0.1667, 0.4174], ["Ga", 0.8333, 0.5, 0.4174], ["Ga", 0.0, 0.8333, 0.4174], ["Ga", 1.0, 0.3333, 0.4174], ["N", 0.0, 0.5, 0.4042], ["N", 0.1667, 0.8333, 0.4042], ["N", 0.0, 0.0, 0.4042], ["N", 0.1667, 0.3333, 0.4042], ["N", 0.3333, 0.6667, 0.4042], ["N", 0.3333, 0.1667, 0.4042], ["N", 0.5, 0.5, 0.4042], ["N", 0.6667, 0.8333, 0.4042], ["N", 0.5, 0.0, 0.4042], ["N", 0.6667, 0.3333, 0.4042], ["N", 0.8333, 0.6667, 0.4042], ["N", 0.8333, 0.1667, 0.4042], ["Ga", 0.0, 0.5, 0.3639], ["Ga", 0.1667, 0.8333, 0.3639], ["Ga", 0.0, 0.0, 0.3639], ["Ga", 0.1667, 0.3333, 0.3639], ["Ga", 0.3333, 0.6667, 0.3639], ["Ga", 0.3333, 0.1667, 0.3639], ["Ga", 0.5, 0.5, 0.3639], ["Ga", 0.6667, 0.8333, 0.3639], ["Ga", 0.5, 0.0, 0.3639], ["Ga", 0.6667, 0.3333, 0.3639], ["Ga", 0.8333, 0.6667, 0.3639], ["Ga", 0.8333, 0.1667, 0.3639], ["N", 0.1667, 0.6667, 0.3507], ["N", 0.3333, 1.0, 0.3507], ["N", 0.1667, 0.1667, 0.3507], ["N", 0.3333, 0.5, 0.3507], ["N", 0.5, 0.8333, 0.3507], ["N", 0.5, 0.3333, 0.3507], ["N", 0.6667, 0.6667, 0.3507], ["N", 0.8333, 1.0, 0.3507], ["N", 0.6667, 0.1667, 0.3507], ["N", 0.8333, 0.5, 0.3507], ["N", 0.0, 0.8333, 0.3507], ["N", 1.0, 0.3333, 0.3507], ["H", 0.3333, 1.0, 0.3297], ["H", 0.1667, 0.1667, 0.3297], ["H", 0.3333, 0.5, 0.3297], ["H", 0.5, 0.8333, 0.3297], ["H", 0.6667, 0.6667, 0.3297], ["H", 0.6667, 0.1667, 0.3297], ["H", 0.8333, 0.5, 0.3297], ["H", 0.0, 0.8333, 0.3297], ["H", 1.0, 0.3333, 0.3297], ["Ga", 0.0019, 0.5027, 0.9998], ["Ga", 0.1624, 0.8293, 0.0045], ["Ga", 0.9937, 0.9942, 0.0006], ["Ga", 0.167, 0.33, 0.9994], ["Ga", 0.3325, 0.6692, 0.0002], ["Ga", 0.3257, 0.1539, 0.0019], ["Ga", 0.4979, 0.4966, 0.0062], ["Ga", 0.6659, 0.8303, 0.0002], ["Ga", 0.5034, 0.9989, 0.9991], ["Ga", 0.6675, 0.3331, 0.9982], ["Ga", 0.8252, 0.6545, 0.9974], ["Ga", 0.8322, 0.1642, 0.9989], ["N", 0.1667, 0.6652, 0.0156], ["N", 0.3351, 0.995, 0.0143], ["N", 0.1633, 0.1608, 0.0137], ["N", 0.3318, 0.5005, 0.0128], ["N", 0.5002, 0.8323, 0.0129], ["N", 0.4932, 0.3255, 0.0126], ["N", 0.6647, 0.6626, 0.0139], ["N", 0.8312, 0.9983, 0.0141], ["N", 0.6669, 0.1678, 0.0124], ["N", 0.833, 0.4959, 0.0131], ["N", 0.9911, 0.8249, 0.0124], ["N", 0.0014, 0.3335, 0.0116], ["Ga", 0.1664, 0.6656, 0.0546], ["Ga", 0.3348, 0.9995, 0.0542], ["Ga", 0.1658, 0.1659, 0.0537], ["Ga", 0.3317, 0.5003, 0.0539], ["Ga", 0.5002, 0.8336, 0.0532], ["Ga", 0.5, 0.3311, 0.0539], ["Ga", 0.6684, 0.668, 0.054], ["Ga", 0.8332, 0.0004, 0.0536], ["Ga", 0.6673, 0.1672, 0.0527], ["Ga", 0.8336, 0.4998, 0.053], ["Ga", 0.9975, 0.8319, 0.0533], ["Ga", 0.9997, 0.3334, 0.0526], ["N", 0.0, 0.5, 0.0667], ["N", 0.1667, 0.8333, 0.0667], ["N", 0.0, 0.0, 0.0667], ["N", 0.1667, 0.3333, 0.0667], ["N", 0.3333, 0.6667, 0.0667], ["N", 0.3333, 0.1667, 0.0667], ["N", 0.5, 0.5, 0.0667], ["N", 0.6667, 0.8333, 0.0667], ["N", 0.5, 0.0, 0.0667], ["N", 0.6667, 0.3333, 0.0667], ["N", 0.8333, 0.6667, 0.0667], ["N", 0.8333, 0.1667, 0.0667], ["Ga", 0.0, 0.5, 0.107], ["Ga", 0.1667, 0.8333, 0.107], ["Ga", 0.0, 0.0, 0.107], ["Ga", 0.1667, 0.3333, 0.107], ["Ga", 0.3333, 0.6667, 0.107], ["Ga", 0.3333, 0.1667, 0.107], ["Ga", 0.5, 0.5, 0.107], ["Ga", 0.6667, 0.8333, 0.107], ["Ga", 0.5, 0.0, 0.107], ["Ga", 0.6667, 0.3333, 0.107], ["Ga", 0.8333, 0.6667, 0.107], ["Ga", 0.8333, 0.1667, 0.107], ["N", 0.1667, 0.6667, 0.1202], ["N", 0.3333, 1.0, 0.1202], ["N", 0.1667, 0.1667, 0.1202], ["N", 0.3333, 0.5, 0.1202], ["N", 0.5, 0.8333, 0.1202], ["N", 0.5, 0.3333, 0.1202], ["N", 0.6667, 0.6667, 0.1202], ["N", 0.8333, 1.0, 0.1202], ["N", 0.6667, 0.1667, 0.1202], ["N", 0.8333, 0.5, 0.1202], ["N", 0.0, 0.8333, 0.1202], ["N", 1.0, 0.3333, 0.1202], ["Ga", 0.1667, 0.6667, 0.1605], ["Ga", 0.3333, 1.0, 0.1605], ["Ga", 0.1667, 0.1667, 0.1605], ["Ga", 0.3333, 0.5, 0.1605], ["Ga", 0.5, 0.8333, 0.1605], ["Ga", 0.5, 0.3333, 0.1605], ["Ga", 0.6667, 0.6667, 0.1605], ["Ga", 0.8333, 1.0, 0.1605], ["Ga", 0.6667, 0.1667, 0.1605], ["Ga", 0.8333, 0.5, 0.1605], ["Ga", 0.0, 0.8333, 0.1605], ["Ga", 1.0, 0.3333, 0.1605], ["N", 0.0, 0.5, 0.1737], ["N", 0.1667, 0.8333, 0.1737], ["N", 0.0, 0.0, 0.1737], ["N", 0.1667, 0.3333, 0.1737], ["N", 0.3333, 0.6667, 0.1737], ["N", 0.3333, 0.1667, 0.1737], ["N", 0.5, 0.5, 0.1737], ["N", 0.6667, 0.8333, 0.1737], ["N", 0.5, 0.0, 0.1737], ["N", 0.6667, 0.3333, 0.1737], ["N", 0.8333, 0.6667, 0.1737], ["N", 0.8333, 0.1667, 0.1737], ["Ga", 0.0, 0.5, 0.214], ["Ga", 0.1667, 0.8333, 0.214], ["Ga", 0.0, 0.0, 0.214], ["Ga", 0.1667, 0.3333, 0.214], ["Ga", 0.3333, 0.6667, 0.214], ["Ga", 0.3333, 0.1667, 0.214], ["Ga", 0.5, 0.5, 0.214], ["Ga", 0.6667, 0.8333, 0.214], ["Ga", 0.5, 0.0, 0.214], ["Ga", 0.6667, 0.3333, 0.214], ["Ga", 0.8333, 0.6667, 0.214], ["Ga", 0.8333, 0.1667, 0.214], ["N", 0.1667, 0.6667, 0.2272], ["N", 0.3333, 1.0, 0.2272], ["N", 0.1667, 0.1667, 0.2272], ["N", 0.3333, 0.5, 0.2272], ["N", 0.5, 0.8333, 0.2272], ["N", 0.5, 0.3333, 0.2272], ["N", 0.6667, 0.6667, 0.2272], ["N", 0.8333, 1.0, 0.2272], ["N", 0.6667, 0.1667, 0.2272], ["N", 0.8333, 0.5, 0.2272], ["N", 0.0, 0.8333, 0.2272], ["N", 1.0, 0.3333, 0.2272], ["H", 0.3333, 1.0, 0.2482], ["H", 0.1667, 0.1667, 0.2482], ["H", 0.3333, 0.5, 0.2482], ["H", 0.5, 0.8333, 0.2482], ["H", 0.6667, 0.6667, 0.2482], ["H", 0.6667, 0.1667, 0.2482], ["H", 0.8333, 0.5, 0.2482], ["H", 0.0, 0.8333, 0.2482], ["H", 1.0, 0.3333, 0.2482], ["O", 0.736, 0.5631, 0.7478], ["O", 0.1623, 0.332, 0.6181], ["O", 0.1986, 0.7786, 0.7302], ["O", 0.394, 0.4166, 0.6879], ["B", 0.6182, 0.366, 0.8339], ["O", 0.98, 0.7111, 0.7513], ["B", 0.293, 0.1298, 0.6385], ["O", 0.7717, 0.6129, 0.9618], ["O", 0.4901, 0.4221, 0.7371], ["O", 0.5061, 0.4753, 0.6198], ["O", 0.9769, 0.7838, 0.813], ["O", 0.7151, 0.7057, 0.6961], ["B", 0.8632, 0.8005, 0.8129], ["B", 0.8695, 0.5826, 0.7455], ["O", 0.6441, 0.3405, 0.7265], ["B", 0.1039, 0.2205, 0.7384], ["O", 0.942, 0.942, 0.6153], ["B", 0.7702, 0.2659, 0.8688], ["O", 0.6827, 0.8331, 0.9635], ["O", 0.7885, 0.2424, 0.7184], ["O", 0.2078, 0.3193, 0.9635], ["O", 0.7099, 0.971, 0.9065], ["O", 0.2965, 0.6843, 0.9635], ["O", 0.9759, 0.1598, 0.7883], ["B", 0.2682, 0.9534, 0.9525], ["O", 0.8665, 0.6326, 0.6811], ["O", 0.3875, 0.7697, 0.8038], ["B", 0.264, 0.3085, 0.8898], ["O", 0.3478, 0.1475, 0.6136], ["O", 0.3578, 0.9069, 0.6952], ["B", 0.4523, 0.7354, 0.738], ["B", 0.2488, 0.6974, 0.8103], ["O", 0.6642, 0.1947, 0.8503], ["O", 0.3706, 0.6233, 0.7536], ["Hf", 0.342, 0.2023, 0.7002], ["B", 0.0417, 0.7163, 0.8221], ["O", 0.1017, 0.789, 0.6722], ["O", 0.5683, 0.9977, 0.6688], ["O", 0.6441, 0.7075, 0.8845], ["O", 0.3405, 0.9661, 0.9294], ["O", 0.5358, 0.7056, 0.7202], ["O", 0.0351, 0.5553, 0.6828], ["O", 0.6313, 0.4811, 0.9241], ["O", 0.183, 0.5539, 0.8127], ["O", 0.7883, 0.7939, 0.8353], ["B", 0.1597, 0.929, 0.6743], ["B", 0.2326, 0.8671, 0.6325], ["O", 0.9701, 0.1133, 0.7403], ["O", 0.2331, 0.986, 0.6486], ["B", 0.1426, 0.5244, 0.6853], ["O", 0.3623, 0.441, 0.8844], ["O", 0.2719, 0.0719, 0.964], ["O", 0.4607, 0.6523, 0.6624], ["O", 0.6644, 0.2566, 0.6155], ["B", 0.1737, 0.6802, 0.9616], ["Hf", 0.5631, 0.5082, 0.8889], ["B", 0.3057, 0.0507, 0.7608], ["O", 0.391, 0.6544, 0.612], ["O", 0.9795, 0.4634, 0.6157], ["O", 0.1922, 0.2571, 0.7171], ["O", 0.8311, 0.7969, 0.6534], ["B", 0.4824, 0.0206, 0.9356], ["B", 0.1193, 0.8067, 0.748], ["O", 0.5134, 0.0514, 0.8162], ["O", 0.52, 0.0179, 0.9618], ["Hf", 0.493, 0.8062, 0.639], ["B", 0.6878, 0.4852, 0.9495], ["B", 0.0004, 0.657, 0.6791], ["B", 0.6373, 0.4896, 0.6262], ["B", 0.7738, 0.3502, 0.7274], ["O", 0.8343, 0.8388, 0.7879], ["O", 0.005, 0.0986, 0.9148], ["O", 0.6907, 0.8341, 0.6194], ["B", 0.9023, 0.0831, 0.7655], ["O", 0.182, 0.823, 0.9644], ["O", 0.137, 0.8171, 0.6129], ["O", 0.7873, 0.1995, 0.8908], ["O", 0.165, 0.4631, 0.6617], ["O", 0.3302, 0.8366, 0.6391], ["B", 0.8064, 0.7158, 0.6763], ["O", 0.8855, 0.4703, 0.7381], ["O", 0.5946, 0.773, 0.7902], ["O", 0.2946, 0.2259, 0.6555], ["O", 0.8363, 0.1467, 0.9618], ["O", 0.8187, 0.1613, 0.6131], ["O", 0.9255, 0.0328, 0.8691], ["B", 0.4613, 0.702, 0.7997], ["B", 0.6, 0.065, 0.8375], ["B", 0.4729, 0.142, 0.8058], ["O", 0.165, 0.0142, 0.6936], ["O", 0.3467, 0.1214, 0.7366], ["O", 0.1767, 0.766, 0.8134], ["B", 0.6222, 0.4438, 0.7376], ["O", 0.4716, 0.1426, 0.6818], ["O", 0.3833, 0.1001, 0.7841], ["B", 0.8648, 0.4839, 0.8427], ["O", 0.4435, 0.8533, 0.7349], ["O", 0.1835, 0.3449, 0.8085], ["O", 0.7756, 0.2855, 0.6584], ["O", 0.7562, 0.4406, 0.8246], ["B", 0.727, 0.8628, 0.7826], ["O", 0.2159, 0.5336, 0.7077], ["O", 0.9323, 0.1756, 0.6676], ["O", 0.7647, 0.9828, 0.7676], ["O", 0.7177, 0.9234, 0.7007], ["O", 0.5886, 0.4095, 0.858], ["O", 0.5712, 0.0085, 0.6117], ["O", 0.5153, 0.2709, 0.8169], ["Hf", 0.7636, 0.1154, 0.6879], ["Hf", 0.9937, 0.324, 0.6382], ["B", 0.3328, 0.8483, 0.7207], ["O", 0.7524, 0.5722, 0.6116], ["B", 0.1075, 0.2739, 0.7867], ["O", 0.1768, 0.928, 0.7626], ["B", 0.4666, 0.0183, 0.6817], ["O", 0.0431, 0.5735, 0.9641], ["O", 0.1361, 0.2443, 0.8768], ["O", 0.6463, 0.4091, 0.6472], ["B", 0.8239, 0.8593, 0.6294], ["Hf", 0.732, 0.8828, 0.8637], ["O", 0.5709, 0.0777, 0.9139], ["O", 0.9938, 0.0008, 0.9624], ["Hf", 0.8192, 0.9889, 0.9423], ["O", 0.6239, 0.9617, 0.846], ["B", 0.6847, 0.1377, 0.6149], ["B", 0.2596, 0.4886, 0.8099], ["Hf", 0.3464, 0.4526, 0.6502], ["B", 0.687, 0.082, 0.9037], ["Hf", 0.1696, 0.1607, 0.9419], ["B", 0.7004, 0.3236, 0.6428], ["O", 0.4019, 0.5624, 0.8075], ["O", 0.8607, 0.4037, 0.8649], ["O", 0.1666, 0.3157, 0.7602], ["O", 0.985, 0.607, 0.8401], ["B", 0.6589, 0.7856, 0.7046], ["O", 0.6492, 0.3593, 0.9621], ["B", 0.0211, 0.1257, 0.8861], ["Hf", 0.3459, 0.474, 0.7259], ["O", 0.2908, 0.2344, 0.9095]]}, "structure_after_r2scan": {"lattice_angstrom": [[9.567, 5.524, 0.0], [-9.567, 5.524, 0.0], [0.0, 0.0, 48.55]], "sites_fractional": [["Ga", 0.9997, 0.5005, 0.5788], ["Ga", 0.1648, 0.8322, 0.5768], ["Ga", 0.9931, 0.991, 0.5795], ["Ga", 0.1673, 0.3332, 0.5802], ["Ga", 0.3351, 0.6641, 0.5789], ["Ga", 0.3335, 0.1664, 0.5773], ["Ga", 0.5012, 0.5036, 0.5793], ["Ga", 0.6686, 0.8369, 0.5787], ["Ga", 0.5042, 0.0024, 0.5749], ["Ga", 0.6688, 0.3338, 0.576], ["Ga", 0.8274, 0.6617, 0.5773], ["Ga", 0.8394, 0.1686, 0.5745], ["N", 0.1693, 0.6665, 0.5655], ["N", 0.336, 0.0009, 0.5643], ["N", 0.1617, 0.1618, 0.5665], ["N", 0.3335, 0.4961, 0.5654], ["N", 0.5013, 0.8333, 0.5647], ["N", 0.5028, 0.3371, 0.5651], ["N", 0.6634, 0.6694, 0.5647], ["N", 0.8329, 0.9995, 0.564], ["N", 0.6707, 0.1702, 0.5626], ["N", 0.8337, 0.499, 0.564], ["N", 0.9947, 0.8278, 0.5644], ["N", 0.0051, 0.3357, 0.5643], ["Ga", 0.1672, 0.6664, 0.525], ["Ga", 0.3335, 0.0002, 0.5242], ["Ga", 0.1649, 0.1661, 0.5255], ["Ga", 0.3333, 0.499, 0.5251], ["Ga", 0.5004, 0.8325, 0.5245], ["Ga", 0.5007, 0.3347, 0.5247], ["Ga", 0.6658, 0.667, 0.5247], ["Ga", 0.8331, 0.9991, 0.5242], ["Ga", 0.6674, 0.1676, 0.5232], ["Ga", 0.834, 0.5002, 0.5242], ["Ga", 0.9987, 0.8327, 0.5246], ["Ga", 0.0018, 0.3346, 0.5245], ["N", 0.0, 0.5, 0.5112], ["N", 0.1667, 0.8333, 0.5112], ["N", 0.0, 0.0, 0.5112], ["N", 0.1667, 0.3333, 0.5112], ["N", 0.3333, 0.6667, 0.5112], ["N", 0.3333, 0.1667, 0.5112], ["N", 0.5, 0.5, 0.5112], ["N", 0.6667, 0.8333, 0.5112], ["N", 0.5, 0.0, 0.5112], ["N", 0.6667, 0.3333, 0.5112], ["N", 0.8333, 0.6667, 0.5112], ["N", 0.8333, 0.1667, 0.5112], ["Ga", 0.0, 0.5, 0.4709], ["Ga", 0.1667, 0.8333, 0.4709], ["Ga", 0.0, 0.0, 0.4709], ["Ga", 0.1667, 0.3333, 0.4709], ["Ga", 0.3333, 0.6667, 0.4709], ["Ga", 0.3333, 0.1667, 0.4709], ["Ga", 0.5, 0.5, 0.4709], ["Ga", 0.6667, 0.8333, 0.4709], ["Ga", 0.5, 0.0, 0.4709], ["Ga", 0.6667, 0.3333, 0.4709], ["Ga", 0.8333, 0.6667, 0.4709], ["Ga", 0.8333, 0.1667, 0.4709], ["N", 0.1667, 0.6667, 0.4577], ["N", 0.3333, 1.0, 0.4577], ["N", 0.1667, 0.1667, 0.4577], ["N", 0.3333, 0.5, 0.4577], ["N", 0.5, 0.8333, 0.4577], ["N", 0.5, 0.3333, 0.4577], ["N", 0.6667, 0.6667, 0.4577], ["N", 0.8333, 1.0, 0.4577], ["N", 0.6667, 0.1667, 0.4577], ["N", 0.8333, 0.5, 0.4577], ["N", 0.0, 0.8333, 0.4577], ["N", 1.0, 0.3333, 0.4577], ["Ga", 0.1667, 0.6667, 0.4174], ["Ga", 0.3333, 1.0, 0.4174], ["Ga", 0.1667, 0.1667, 0.4174], ["Ga", 0.3333, 0.5, 0.4174], ["Ga", 0.5, 0.8333, 0.4174], ["Ga", 0.5, 0.3333, 0.4174], ["Ga", 0.6667, 0.6667, 0.4174], ["Ga", 0.8333, 1.0, 0.4174], ["Ga", 0.6667, 0.1667, 0.4174], ["Ga", 0.8333, 0.5, 0.4174], ["Ga", 0.0, 0.8333, 0.4174], ["Ga", 1.0, 0.3333, 0.4174], ["N", 0.0, 0.5, 0.4042], ["N", 0.1667, 0.8333, 0.4042], ["N", 0.0, 0.0, 0.4042], ["N", 0.1667, 0.3333, 0.4042], ["N", 0.3333, 0.6667, 0.4042], ["N", 0.3333, 0.1667, 0.4042], ["N", 0.5, 0.5, 0.4042], ["N", 0.6667, 0.8333, 0.4042], ["N", 0.5, 0.0, 0.4042], ["N", 0.6667, 0.3333, 0.4042], ["N", 0.8333, 0.6667, 0.4042], ["N", 0.8333, 0.1667, 0.4042], ["Ga", 0.0, 0.5, 0.3639], ["Ga", 0.1667, 0.8333, 0.3639], ["Ga", 0.0, 0.0, 0.3639], ["Ga", 0.1667, 0.3333, 0.3639], ["Ga", 0.3333, 0.6667, 0.3639], ["Ga", 0.3333, 0.1667, 0.3639], ["Ga", 0.5, 0.5, 0.3639], ["Ga", 0.6667, 0.8333, 0.3639], ["Ga", 0.5, 0.0, 0.3639], ["Ga", 0.6667, 0.3333, 0.3639], ["Ga", 0.8333, 0.6667, 0.3639], ["Ga", 0.8333, 0.1667, 0.3639], ["N", 0.1667, 0.6667, 0.3507], ["N", 0.3333, 1.0, 0.3507], ["N", 0.1667, 0.1667, 0.3507], ["N", 0.3333, 0.5, 0.3507], ["N", 0.5, 0.8333, 0.3507], ["N", 0.5, 0.3333, 0.3507], ["N", 0.6667, 0.6667, 0.3507], ["N", 0.8333, 1.0, 0.3507], ["N", 0.6667, 0.1667, 0.3507], ["N", 0.8333, 0.5, 0.3507], ["N", 0.0, 0.8333, 0.3507], ["N", 1.0, 0.3333, 0.3507], ["H", 0.3333, 1.0, 0.3297], ["H", 0.1667, 0.1667, 0.3297], ["H", 0.3333, 0.5, 0.3297], ["H", 0.5, 0.8333, 0.3297], ["H", 0.6667, 0.6667, 0.3297], ["H", 0.6667, 0.1667, 0.3297], ["H", 0.8333, 0.5, 0.3297], ["H", 0.0, 0.8333, 0.3297], ["H", 1.0, 0.3333, 0.3297], ["Ga", 0.0032, 0.505, 0.9997], ["Ga", 0.1636, 0.8316, 0.0042], ["Ga", 0.995, 0.9985, 1.0], ["Ga", 0.1684, 0.333, 0.9998], ["Ga", 0.3342, 0.6723, 0.0001], ["Ga", 0.3257, 0.1554, 0.0017], ["Ga", 0.4983, 0.4978, 0.0054], ["Ga", 0.6677, 0.8339, 0.999], ["Ga", 0.5048, 0.0031, 0.999], ["Ga", 0.6678, 0.3386, 0.9975], ["Ga", 0.8302, 0.6605, 0.9978], ["Ga", 0.8332, 0.1681, 0.9994], ["N", 0.1679, 0.668, 0.0155], ["N", 0.3355, 0.9968, 0.0143], ["N", 0.1643, 0.1634, 0.0138], ["N", 0.3338, 0.504, 0.013], ["N", 0.5023, 0.8361, 0.0126], ["N", 0.4932, 0.3269, 0.0127], ["N", 0.6657, 0.6651, 0.0132], ["N", 0.8321, 0.0009, 0.0139], ["N", 0.6679, 0.1728, 0.0123], ["N", 0.8348, 0.4991, 0.0131], ["N", 0.9944, 0.8303, 0.0125], ["N", 0.003, 0.3365, 0.012], ["Ga", 0.1665, 0.666, 0.0545], ["Ga", 0.3348, 0.9996, 0.0541], ["Ga", 0.1658, 0.1659, 0.0536], ["Ga", 0.3321, 0.5008, 0.0538], ["Ga", 0.5007, 0.8342, 0.0529], ["Ga", 0.4998, 0.3313, 0.0537], ["Ga", 0.6683, 0.6684, 0.0536], ["Ga", 0.8332, 0.0005, 0.0534], ["Ga", 0.6673, 0.168, 0.0526], ["Ga", 0.8338, 0.4999, 0.0529], ["Ga", 0.9979, 0.8328, 0.0532], ["Ga", 0.9999, 0.3338, 0.0527], ["N", 0.0, 0.5, 0.0667], ["N", 0.1667, 0.8333, 0.0667], ["N", 0.0, 0.0, 0.0667], ["N", 0.1667, 0.3333, 0.0667], ["N", 0.3333, 0.6667, 0.0667], ["N", 0.3333, 0.1667, 0.0667], ["N", 0.5, 0.5, 0.0667], ["N", 0.6667, 0.8333, 0.0667], ["N", 0.5, 0.0, 0.0667], ["N", 0.6667, 0.3333, 0.0667], ["N", 0.8333, 0.6667, 0.0667], ["N", 0.8333, 0.1667, 0.0667], ["Ga", 0.0, 0.5, 0.107], ["Ga", 0.1667, 0.8333, 0.107], ["Ga", 0.0, 0.0, 0.107], ["Ga", 0.1667, 0.3333, 0.107], ["Ga", 0.3333, 0.6667, 0.107], ["Ga", 0.3333, 0.1667, 0.107], ["Ga", 0.5, 0.5, 0.107], ["Ga", 0.6667, 0.8333, 0.107], ["Ga", 0.5, 0.0, 0.107], ["Ga", 0.6667, 0.3333, 0.107], ["Ga", 0.8333, 0.6667, 0.107], ["Ga", 0.8333, 0.1667, 0.107], ["N", 0.1667, 0.6667, 0.1202], ["N", 0.3333, 1.0, 0.1202], ["N", 0.1667, 0.1667, 0.1202], ["N", 0.3333, 0.5, 0.1202], ["N", 0.5, 0.8333, 0.1202], ["N", 0.5, 0.3333, 0.1202], ["N", 0.6667, 0.6667, 0.1202], ["N", 0.8333, 1.0, 0.1202], ["N", 0.6667, 0.1667, 0.1202], ["N", 0.8333, 0.5, 0.1202], ["N", 0.0, 0.8333, 0.1202], ["N", 1.0, 0.3333, 0.1202], ["Ga", 0.1667, 0.6667, 0.1605], ["Ga", 0.3333, 1.0, 0.1605], ["Ga", 0.1667, 0.1667, 0.1605], ["Ga", 0.3333, 0.5, 0.1605], ["Ga", 0.5, 0.8333, 0.1605], ["Ga", 0.5, 0.3333, 0.1605], ["Ga", 0.6667, 0.6667, 0.1605], ["Ga", 0.8333, 1.0, 0.1605], ["Ga", 0.6667, 0.1667, 0.1605], ["Ga", 0.8333, 0.5, 0.1605], ["Ga", 0.0, 0.8333, 0.1605], ["Ga", 1.0, 0.3333, 0.1605], ["N", 0.0, 0.5, 0.1737], ["N", 0.1667, 0.8333, 0.1737], ["N", 0.0, 0.0, 0.1737], ["N", 0.1667, 0.3333, 0.1737], ["N", 0.3333, 0.6667, 0.1737], ["N", 0.3333, 0.1667, 0.1737], ["N", 0.5, 0.5, 0.1737], ["N", 0.6667, 0.8333, 0.1737], ["N", 0.5, 0.0, 0.1737], ["N", 0.6667, 0.3333, 0.1737], ["N", 0.8333, 0.6667, 0.1737], ["N", 0.8333, 0.1667, 0.1737], ["Ga", 0.0, 0.5, 0.214], ["Ga", 0.1667, 0.8333, 0.214], ["Ga", 0.0, 0.0, 0.214], ["Ga", 0.1667, 0.3333, 0.214], ["Ga", 0.3333, 0.6667, 0.214], ["Ga", 0.3333, 0.1667, 0.214], ["Ga", 0.5, 0.5, 0.214], ["Ga", 0.6667, 0.8333, 0.214], ["Ga", 0.5, 0.0, 0.214], ["Ga", 0.6667, 0.3333, 0.214], ["Ga", 0.8333, 0.6667, 0.214], ["Ga", 0.8333, 0.1667, 0.214], ["N", 0.1667, 0.6667, 0.2272], ["N", 0.3333, 1.0, 0.2272], ["N", 0.1667, 0.1667, 0.2272], ["N", 0.3333, 0.5, 0.2272], ["N", 0.5, 0.8333, 0.2272], ["N", 0.5, 0.3333, 0.2272], ["N", 0.6667, 0.6667, 0.2272], ["N", 0.8333, 1.0, 0.2272], ["N", 0.6667, 0.1667, 0.2272], ["N", 0.8333, 0.5, 0.2272], ["N", 0.0, 0.8333, 0.2272], ["N", 1.0, 0.3333, 0.2272], ["H", 0.3333, 1.0, 0.2482], ["H", 0.1667, 0.1667, 0.2482], ["H", 0.3333, 0.5, 0.2482], ["H", 0.5, 0.8333, 0.2482], ["H", 0.6667, 0.6667, 0.2482], ["H", 0.6667, 0.1667, 0.2482], ["H", 0.8333, 0.5, 0.2482], ["H", 0.0, 0.8333, 0.2482], ["H", 1.0, 0.3333, 0.2482], ["O", 0.7545, 0.6177, 0.7502], ["O", 0.1623, 0.3506, 0.6181], ["O", 0.2072, 0.8317, 0.7296], ["O", 0.4125, 0.4641, 0.6884], ["B", 0.6524, 0.431, 0.8341], ["O", 0.9985, 0.7657, 0.7543], ["B", 0.3128, 0.1738, 0.6389], ["O", 0.7967, 0.6351, 0.9615], ["O", 0.5096, 0.4818, 0.7389], ["O", 0.5192, 0.5078, 0.6193], ["O", 0.0087, 0.8473, 0.8194], ["O", 0.7432, 0.7661, 0.7005], ["B", 0.89, 0.8551, 0.817], ["B", 0.8882, 0.6386, 0.7473], ["O", 0.6621, 0.4022, 0.7257], ["B", 0.1274, 0.2673, 0.74], ["O", 0.9369, 0.9507, 0.6154], ["B", 0.789, 0.3216, 0.8717], ["O", 0.6855, 0.8468, 0.9623], ["O", 0.805, 0.3004, 0.718], ["O", 0.2141, 0.3267, 0.9642], ["O", 0.7216, 0.021, 0.9074], ["O", 0.3008, 0.6911, 0.9635], ["O", 0.9975, 0.2023, 0.7896], ["B", 0.2665, 0.955, 0.9524], ["O", 0.8764, 0.6735, 0.6825], ["O", 0.4153, 0.8236, 0.8051], ["B", 0.2808, 0.3461, 0.8933], ["O", 0.3635, 0.1925, 0.6136], ["O", 0.3677, 0.9413, 0.6939], ["B", 0.4637, 0.7864, 0.7389], ["B", 0.2772, 0.7564, 0.8125], ["O", 0.689, 0.2524, 0.852], ["O", 0.3816, 0.6729, 0.7541], ["Hf", 0.3664, 0.2506, 0.7014], ["B", 0.0748, 0.7776, 0.8265], ["O", 0.107, 0.8361, 0.6722], ["O", 0.5795, 0.0325, 0.6681], ["O", 0.668, 0.7625, 0.8882], ["O", 0.3401, 0.9705, 0.9293], ["O", 0.5517, 0.7596, 0.7217], ["O", 0.0526, 0.6038, 0.6811], ["O", 0.6556, 0.514, 0.9233], ["O", 0.2054, 0.6123, 0.814], ["O", 0.8103, 0.8512, 0.8385], ["B", 0.1789, 0.976, 0.6751], ["B", 0.2457, 0.9113, 0.6324], ["O", 0.9969, 0.1542, 0.7418], ["O", 0.2549, 0.0308, 0.6491], ["B", 0.1582, 0.5707, 0.6844], ["O", 0.3855, 0.478, 0.8891], ["O", 0.2694, 0.0728, 0.9641], ["O", 0.4766, 0.6929, 0.6637], ["O", 0.6699, 0.277, 0.6156], ["B", 0.1759, 0.6819, 0.9613], ["Hf", 0.5891, 0.5608, 0.8899], ["B", 0.3303, 0.1039, 0.7624], ["O", 0.3837, 0.668, 0.6148], ["O", 0.9812, 0.4842, 0.6153], ["O", 0.2166, 0.3055, 0.7187], ["O", 0.8137, 0.8166, 0.6543], ["B", 0.4829, 0.0401, 0.9358], ["B", 0.1373, 0.8596, 0.7497], ["O", 0.5356, 0.1107, 0.8178], ["O", 0.5201, 0.0355, 0.9621], ["Hf", 0.4971, 0.8365, 0.6392], ["B", 0.7031, 0.5106, 0.9491], ["B", 0.0116, 0.7021, 0.6793], ["B", 0.6493, 0.5204, 0.626], ["B", 0.7913, 0.4093, 0.7269], ["O", 0.8578, 0.8804, 0.7912], ["O", 0.0128, 0.1219, 0.9153], ["O", 0.6861, 0.8499, 0.6181], ["B", 0.9273, 0.1232, 0.7668], ["O", 0.1809, 0.8242, 0.9641], ["O", 0.1526, 0.8713, 0.6123], ["O", 0.7939, 0.2555, 0.895], ["O", 0.1756, 0.499, 0.6616], ["O", 0.3343, 0.8676, 0.6385], ["B", 0.8147, 0.7563, 0.6788], ["O", 0.9036, 0.5287, 0.7378], ["O", 0.6163, 0.8145, 0.7909], ["O", 0.3178, 0.2713, 0.656], ["O", 0.8383, 0.1587, 0.9622], ["O", 0.8241, 0.1811, 0.6137], ["O", 0.936, 0.0968, 0.8693], ["B", 0.4831, 0.7497, 0.8004], ["B", 0.6199, 0.1225, 0.8394], ["B", 0.5005, 0.2045, 0.8066], ["O", 0.1904, 0.0641, 0.6942], ["O", 0.3698, 0.1708, 0.7377], ["O", 0.2098, 0.8287, 0.8174], ["B", 0.6413, 0.5026, 0.7388], ["O", 0.4912, 0.1813, 0.6834], ["O", 0.4081, 0.1622, 0.7855], ["B", 0.8967, 0.542, 0.8457], ["O", 0.4509, 0.9021, 0.7356], ["O", 0.1951, 0.3976, 0.8098], ["O", 0.787, 0.3185, 0.6579], ["O", 0.7927, 0.5026, 0.8265], ["B", 0.7507, 0.9028, 0.7842], ["O", 0.2368, 0.5882, 0.7064], ["O", 0.9432, 0.2135, 0.6698], ["O", 0.7906, 0.0208, 0.7685], ["O", 0.7336, 0.9785, 0.7038], ["O", 0.6181, 0.4739, 0.8578], ["O", 0.5763, 0.0297, 0.6114], ["O", 0.5529, 0.3375, 0.8165], ["Hf", 0.7735, 0.1636, 0.6889], ["Hf", 0.0036, 0.3529, 0.6392], ["B", 0.341, 0.8932, 0.7204], ["O", 0.7678, 0.6052, 0.6125], ["B", 0.1249, 0.3225, 0.7878], ["O", 0.2039, 0.9792, 0.7649], ["B", 0.4798, 0.0542, 0.6816], ["O", 0.0472, 0.5729, 0.964], ["O", 0.151, 0.2962, 0.8815], ["O", 0.6545, 0.4357, 0.6464], ["B", 0.8168, 0.8733, 0.6292], ["Hf", 0.746, 0.9361, 0.8657], ["O", 0.5725, 0.1138, 0.9153], ["O", 0.9952, 0.0116, 0.9621], ["Hf", 0.8235, 0.0059, 0.9416], ["O", 0.6387, 0.0161, 0.8483], ["B", 0.6905, 0.1584, 0.6154], ["B", 0.276, 0.5411, 0.8106], ["Hf", 0.3608, 0.4941, 0.6505], ["B", 0.6957, 0.131, 0.9058], ["Hf", 0.1755, 0.1706, 0.9418], ["B", 0.7092, 0.3515, 0.6421], ["O", 0.4182, 0.6093, 0.8078], ["O", 0.8849, 0.459, 0.8681], ["O", 0.1839, 0.3653, 0.7614], ["O", 0.0186, 0.6643, 0.8438], ["B", 0.6791, 0.8413, 0.7077], ["O", 0.6478, 0.3826, 0.9625], ["B", 0.033, 0.1732, 0.8879], ["Hf", 0.3638, 0.5257, 0.7262], ["O", 0.2994, 0.2574, 0.9107]]}, "definitions": "The barrier for holes is the channel's valence edge less the insulator's, and that for electrons is the insulator's conduction edge less the channel's. By our own rule, the glass's valence edge passes over one filled level for every 20 anions, which in oxides usually puts it 0.2 to 0.7 eV under the highest, and with nitrogen can put it further. Its conduction edge passes over up to as many empty levels that are spread over fewer than ten atoms.", "run_times": ["r²SCAN and HSE06 on the channel's crystal (4 atoms): 11 s on 16 vCPUs (Intel Xeon).", "melt, quench and vibrations of the glass with PET-MAD, 6 runs (117 atoms): 2,475 to 3,810 s each on 4 vCPUs (AMD EPYC).", "r²SCAN relaxation of the glass in the DFT code, 6 runs (117 atoms): 193 to 796 s each on 16 vCPUs (AMD EPYC).", "levels of the glass in the DFT code, once with HSE06 and twice with dielectric-dependent PBE0, 6 runs (117 atoms): 282 to 565 s each on 16 vCPUs (AMD EPYC, Intel Xeon).", "melt and quench of the insulator on the channel with PET-MAD, 10 runs (307 atoms): 824 to 2,450 s each on 16 vCPUs (AMD EPYC, Intel Xeon).", "r²SCAN relaxation of the stack in the DFT code, 10 runs (397 atoms): 597 to 1,536 s each on 16 vCPUs (Intel Xeon)."]}